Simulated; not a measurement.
{"formula": "MnSn2(BO3)2", "space_group": "C2/m", "property": "magnetic ground state among collinear orders", "method": {"name": "r²SCAN+U+rVV10 (U = 1.7 eV on Mn)", "program": "dft", "known_error": "On oxides and halides with a U in our tests, it told rightly whether a magnet has a net moment or is an antiferromagnet in 158 of 184, missed measured ordered moments by 0.3 μB on average, and gave an order to 10 of 11 that really have none. Its competing phases and elements may have used one too. Put on one zero, their energies agreed within 0.13 meV per atom in nine of ten, but about one magnetic run in fifty ended in another state."}, "notes": ["The moments are spins alone, and a site's is that within a sphere whose radius is about 0.4 of its atom's shortest bond.", "The values with spin–orbit coupling rest on a further run, with no atom moved and the spins started along c. All the others leave it out.", "In our tests on oxides of divalent Mn or Ni, the gap in r²SCAN with a U was mostly too narrow, by up to 1.8 eV."], "caution": "Some of these results are doubtful; see the notes after them.", "values": {"magnetic_order": "antiferromagnetic", "kind_of_order_is_decided_in_this_method": true, "net_moment_μB_per_formula_unit": 0.0, "site_moments_μB": {"Mn": [4.25, -4.25]}, "with_spin_orbit": {"sizes_of_spin_moments_μB": {"Mn": 4.25}}, "without_it_on_the_same_k_points": {"sizes_of_spin_moments_μB": {"Mn": 4.25}}, "list_of_orders": [{"order": "the ground state's order (spins opposed in half of the Mn–Mn pairs at 5.00 Å and all at 6.22 Å)", "energy_meV_per_magnetic_atom": -4.6}, {"order": "spins opposed in half of the Mn–Mn pairs at 5.00 Å and none at 6.22 Å", "energy_meV_per_magnetic_atom": -4.5}, {"order": "spins opposed in all of the Mn–Mn pairs at 5.00 Å and all at 6.22 Å", "energy_meV_per_magnetic_atom": -0.8}, {"order": "spins opposed in all of the Mn–Mn pairs at 5.00 Å and none at 6.22 Å", "energy_meV_per_magnetic_atom": -0.7}, {"order": "parallel spins", "energy_meV_per_magnetic_atom": 0}]}, "structure": {"cell": {"a": 8.235, "b": 5.677, "c": 6.223, "beta": 96.29}, "sites": [["Mn", "2a", 0, 0, 0], ["Sn", "4i", 0.2966, 0, 0.6755], ["B", "4i", 0.4001, 0, 0.156], ["O", "4i", 0.2617, 0, 0.0133], ["O", "8j", -0.0186, 0.2952, 0.2271]], "relaxed_in": "r²SCAN+U+rVV10 (U = 1.7 eV on Mn)", "starting_structure": "a calculated one from the Alexandria database"}, "ground_state": {"method": "r²SCAN+U+rVV10", "program": "dft", "energy_above_hull_meV_per_atom": 156}, "notes_on_the_results": {"notes": ["By their coarse meshes of k-points, the list's energies can be several meV off.", "The crystal's relaxation moved far from the starting structure.", "Spins are opposed in half of the Mn–Mn pairs at 5.00 Å and in all at 5.68 Å. The spins form alternating (1 1 −1) layers, 3.8 Å apart.", "This is the lowest state found from ten collinear starts. The list's distances and energies, per Mn, are from rougher runs with fewer k-points, on the structure relaxed from parallel spins. With the two compared states relaxed and with the full k-points, this state lies 4.6 meV per Mn below parallel spins. The list leaves out further states, from −0.1 up."]}}